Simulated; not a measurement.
{"formula": "BeAl6O10", "space_group": "P2_1/c", "property": "relaxed structure and ground state", "method": {"name": "revPBE+D3", "program": "dft", "in_general": "The crystal is relaxed with density functional theory in a plane-wave PAW code, using revPBE+D3, with spin. That is revPBE, a GGA functional, with the D3(BJ) correction for dispersion forces. DFT starts from a learned potential's guess (PET-MAD or PET-OMat) where that lies near the starting structure, and from the starting structure too where the guess goes far. A few collinear magnetic orders are tried wherever a moment survives, and the relaxation keeps the starting symmetry unless such an order lowers it. All this is at 0 K, for perfectly ordered crystals, without zero-point energy, spin–orbit coupling or a Hubbard U."}, "values": {"volume_Å3_per_atom": 8.73, "density_g_per_cm3": 3.7, "formation_energy_eV_per_atom": -2.938, "band_gap_eV": 5.5, "least_direct_gap_eV": 5.5, "magnetic_order": "none"}, "structure": {"cell": {"a": 8.945, "b": 13.855, "c": 9.575, "beta": 90.03}, "sites": [["Be", "4e", 0.1559, 0.1444, 0.1256], ["Be", "4e", 0.3441, 0.6455, 0.3726], ["Al", "4e", 0.0578, 0.1489, 0.4592], ["Al", "4e", 0.1228, 0.6406, 0.5447], ["Al", "4e", 0.1298, 0.5411, 0.2801], ["Al", "4e", 0.1303, 0.7483, 0.294], ["Al", "4e", 0.1398, 0.5421, 0.8069], ["Al", "4e", 0.1453, 0.1558, 0.7907], ["Al", "4e", 0.3541, 0.6552, 0.0391], ["Al", "4e", 0.3655, 0.0399, 0.0302], ["Al", "4e", 0.3657, 0.0426, 0.5582], ["Al", "4e", 0.3697, 0.2484, 0.0452], ["Al", "4e", 0.3765, 0.1405, 0.2945], ["Al", "4e", 0.4439, 0.6486, 0.7058], ["O", "4e", 0.0007, 0.0584, 0.8536], ["O", "4e", 0.005, 0.7435, 0.6305], ["O", "4e", 0.006, 0.0488, 0.3637], ["O", "4e", 0.0085, 0.6554, 0.8681], ["O", "4e", 0.019, 0.6464, 0.3759], ["O", "4e", 0.242, 0.6487, 0.7108], ["O", "4e", 0.2464, 0.0561, 0.7106], ["O", "4e", 0.2444, 0.15, 0.9705], ["O", "4e", 0.2439, 0.2378, 0.206], ["O", "4e", 0.249, 0.5557, 0.4474], ["O", "4e", 0.2481, 0.0534, 0.1997], ["O", "4e", 0.2543, 0.651, 0.2182], ["O", "4e", 0.2555, 0.7384, 0.4547], ["O", "4e", 0.2578, 0.5522, 0.9613], ["O", "4e", 0.2594, 0.1497, 0.4609], ["O", "4e", 0.4807, 0.1484, 0.1276], ["O", "4e", 0.4925, 0.1534, 0.6194], ["O", "4e", 0.4946, 0.5488, 0.6098], ["O", "4e", 0.495, 0.2433, 0.3823], ["O", "4e", 0.4978, 0.5586, 0.1062]], "relaxed_in": "revPBE+D3", "starting_structure": "a measured one from the Crystallography Open Database", "before_relaxation": {"space_group": "P2_1/c", "cell": {"a": 8.924, "b": 13.812, "c": 9.548, "beta": 90.03}, "sites": [["Be", "4e", 0.1557, 0.1441, 0.1254], ["Be", "4e", 0.3444, 0.645, 0.3722], ["Al", "4e", 0.0586, 0.1494, 0.4588], ["Al", "4e", 0.1229, 0.6407, 0.5451], ["Al", "4e", 0.1289, 0.5412, 0.2797], ["Al", "4e", 0.1301, 0.7484, 0.2944], ["Al", "4e", 0.1405, 0.542, 0.8074], ["Al", "4e", 0.1456, 0.1559, 0.7904], ["Al", "4e", 0.3535, 0.6554, 0.0389], ["Al", "4e", 0.3653, 0.0397, 0.0301], ["Al", "4e", 0.3657, 0.0426, 0.5586], ["Al", "4e", 0.3702, 0.2484, 0.0456], ["Al", "4e", 0.3768, 0.1405, 0.2951], ["Al", "4e", 0.4433, 0.6489, 0.7055], ["O", "4e", 0.0005, 0.059, 0.852], ["O", "4e", 0.0046, 0.7432, 0.6312], ["O", "4e", 0.008, 0.0497, 0.3624], ["O", "4e", 0.0087, 0.6556, 0.8692], ["O", "4e", 0.02, 0.6464, 0.3767], ["O", "4e", 0.2416, 0.6487, 0.7108], ["O", "4e", 0.245, 0.0557, 0.7097], ["O", "4e", 0.2454, 0.1501, 0.9704], ["O", "4e", 0.2447, 0.2379, 0.206], ["O", "4e", 0.2482, 0.5555, 0.4472], ["O", "4e", 0.2492, 0.0535, 0.1999], ["O", "4e", 0.2531, 0.651, 0.2179], ["O", "4e", 0.2548, 0.7387, 0.4546], ["O", "4e", 0.259, 0.552, 0.961], ["O", "4e", 0.2604, 0.1498, 0.461], ["O", "4e", 0.4797, 0.1485, 0.1285], ["O", "4e", 0.4919, 0.1533, 0.6204], ["O", "4e", 0.4936, 0.5497, 0.608], ["O", "4e", 0.4957, 0.2431, 0.3832], ["O", "4e", 0.4972, 0.5592, 0.1052]]}}, "measured": ["The calculation began from the structure of COD 1531069 (Alimpiev et al., Journal of Crystal Growth, 2002)."], "notes_on_the_results": {"notes": ["Relaxed BeAl₆O₁₀: space group P2_1/c, 136 atoms in the primitive cell, 8.73 Å³ per atom, 3.70 g/cm³", "Neighbours: Be1 and Be2 have 4 O at 1.57 to 1.70 Å [BeO₄ tetrahedron, angles 97 to 122°]. Al1 and Al12 have 4 O at 1.72 to 1.81 Å [AlO₄ tetrahedron, angles 106 to 117°]. Al2, Al3, Al4, Al8, Al10 and Al11 have 6 O at 1.83 to 2.05 Å [AlO₆ octahedron, uneven bonds, angles 79 to 104°]. Al5, Al6, Al7 and Al9 have 6 O at 1.82 to 2.05 Å [AlO₆ octahedron, uneven bonds, angles 77 to 104°]. O1, O2, O4, O17, O19 and O20 have 4 Al at 1.76 to 2.05 Å. O3 and O18 have 3 Al at 1.72 to 1.85 Å. O5, O8, O9, O10, O11, O12, O13 and O16 have 1 Be at 1.57 to 1.70 Å and 3 Al at 1.85 to 2.05 Å. O6 and O15 have 4 Al at 1.80 to 1.99 Å. O7 and O14 have 3 Al at 1.82 to 1.87 Å. The shortest Be–Al distance is 2.50 Å and Al–Al 2.71 Å.", "Formation energy: −2.938 eV per atom, from hcp Be (space group P6_3/mmc), fcc Al (space group Fm-3m) and O₂ molecules.", "Magnetism: no moments survive from a start with parallel spins.", "Band gap (revPBE+D3): 5.50 eV, direct, at Γ."]}, "run_times": {"this_calculation": ["The learned potential PET-MAD, first guess at the structure, which DFT may not use (136 atoms): 37 s on 4 vCPUs (AMD EPYC).", "revPBE+D3 single point, 2 runs (136 atoms): 30 s (36 k-points) and 51 s (8 k-points, spin-polarised) on 16 vCPUs.", "revPBE+D3 relaxation (136 atoms, 8 k-points, 5 steps): 25 s on 16 vCPUs (AMD EPYC).", "revPBE+D3 single point with band energies, 2 runs (136 atoms, 8 k-points): 31 s (bands at 16 k-points) and 67 s (bands at 54 k-points) on 16 vCPUs.", "s-dftd3, D3 dispersion energies at several volumes (136 atoms): 2 s on 4 vCPUs (AMD EPYC).", "Together these used 57 vCPU-minutes."]}}